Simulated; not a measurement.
{"formula": "GaVO4", "space_group": "I-4", "property": "band gap", "method": {"name": "HSE06, without phonons or spin–orbit coupling, but for the values that name the coupling", "program": "dft"}, "notes": ["HSE06's band edges were sought on its k-mesh, at points where the ground state's bands lie at or near their edges, and where its own levels pointed to a narrower gap. So a place that symmetry doesn't fix is usually taken from those bands, and is only rough.", "Coordinates of k are in the reciprocal axes of the conventional cell."], "structure": {"cell": {"a": 5.391, "c": 8.034}, "sites": [["Ga", "2a", 0, 0, 0], ["V", "2c", 0, 0.5, 0.25], ["O", "8g", 0.0981, 0.2597, 0.1292]], "relaxed_in": "r²SCAN", "starting_structure": "a calculated one, made by putting other elements into a structure from the Materials Project or the Crystallography Open Database and relaxing it with the learned potential PET-OMat"}, "values": {"band_gap_eV": 5.01, "gap_type": "indirect", "valence_top_at": "Γ", "conduction_bottom_at": "zone-boundary point k = (0, 0, 1)", "least_direct_gap_eV": 5.27, "least_direct_gap_at": "near k = (0.11, 0.14, 0.99)", "band_gap_with_spin_orbit_eV": 5.01}, "ground_state": {"method": "r²SCAN", "program": "dft", "energy_above_hull_meV_per_atom": 37, "band_gap_eV": 3.78, "magnetic_order": "none"}, "notes_on_the_results": {"notes": ["Spin–orbit coupling doesn't change the gap in r²SCAN on this structure, and so is taken not to change HSE06's.", "The remaining notes are on the crystal's structure and ground state.", "The crystal lies 37 meV per atom above another structure of this formula, one built by analogy with a form of InVO₄, in space group Cmcm."], "on_the_method": {"known_error": "In our tests on 35 oxides of early transition metals to which it gave over 4 eV, HSE06's gap was always wider than the measured one, mostly an edge of absorption, by 1.0 eV on average."}}, "run_times": {"this_property": ["HSE06 single point with band energies (6 atoms, 4×4×4 k-mesh, bands at 1 k-point): 12 s on 16 vCPUs (AMD EPYC).", "r²SCAN+SOC single point with band energies (6 atoms, 75 k-points, with a search for the band edges over many further k-points): 11 s on 16 vCPUs (AMD EPYC).", "Together these used 6.1 vCPU-minutes.", "Of these, the runs added for a study of the band edges with spin–orbit coupling (methods run: r²SCAN+SOC) used 2.9 vCPU-minutes.", "A calculation may also rest on runs that weren't added for it."]}}